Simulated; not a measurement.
{"formula": "MgMnSe2", "space_group": "P-4m2", "property": "refractive index and optical absorption", "method": {"name": "r²SCAN+rVV10 by independent particles, moved to HSE06's gap, without excitons, local fields, phonons or spin–orbit coupling", "program": "dft", "known_error": "We have no test on magnets, and in our tests on 54 other crystals with direct gaps over 1.2 eV, it missed the refractive index measured below the gap by 3% on average."}, "notes": ["In a magnet one shift for all transitions is crude, and those within an ion's own shell, which colour many such crystals, are missing.", "The onsets share the error of HSE06's gap. In our tests on eight chalcogenides of divalent manganese, HSE06 missed the measured gap by 0.3 eV on average, and was about 1 eV too narrow in the one oxide.", "The remaining notes are on the crystal's structure and ground state.", "Without a U, the gap in r²SCAN+rVV10 of a compound with moments on an open d shell can be several times too narrow.", "r²SCAN+rVV10 can choose the wrong magnetic order, or give one to a crystal that really has none."], "values": {"refractive_index_at_long_wavelengths": 2.23, "electronic_permittivity": 4.98, "refractive_index_at_589_nm": 2.35, "refractive_index_at_589_nm_by_polarisation": {"across c": 2.37, "along c": 2.32}, "birefringence_at_long_wavelengths": 0.033, "birefringence_at_589_nm": 0.048, "abbe_number": 14, "onset_of_direct_absorption_at_1_per_μm_eV": 3.55, "onset_above_band_gap_eV": 0.04, "onset_of_direct_absorption_at_10_per_μm_eV": 3.86, "direct_absorption_at_589_nm_per_μm": 0, "efficiency_of_an_ideal_solar_cell_0.5_μm_thick_by_direct_absorption_percent": 1.1}, "structure": {"cell": {"a": 4.152, "c": 5.878}, "sites": [["Mg", "1a", 0, 0, 0], ["Mn", "1c", 0.5, 0.5, 0.5], ["Se", "2g", 0, 0.5, 0.255]], "relaxed_in": "r²SCAN+rVV10", "starting_structure": "a calculated one, made by putting other elements into a structure from the Materials Project or the Crystallography Open Database and relaxing it with the learned potential PET-OMat"}, "ground_state": {"method": "r²SCAN+rVV10", "program": "dft", "energy_above_hull_meV_per_atom": 29, "magnetic_order": "antiferromagnetic"}, "notes_on_the_results": {"notes": ["Every transition is moved up by 0.63 eV, which makes the least direct gap 3.51 eV, as in HSE06. That is also its band gap.", "The transition across r²SCAN+rVV10's least direct gap is weak: its Kane energy 2|p|²/m is 0.71 eV, as a mean over polarisations (0.00 across c and 2.1 along c). The first transition at that point whose mean Kane energy is 1 eV or more lies 0.08 eV higher.", "The polarisations' onsets lie close together: their spread, from where one reaches 1 per μm to where all do, is 0.06 eV.", "Up to 11 eV, the mean ε₂, smoothed, has peaks of 6.7 at 4.2 eV, 6.3 at 5.6 eV, 7.4 at 7.5 eV and 7.7 at 8.7 eV."]}, "run_times": {"this_property": ["HSE06 single point with band energies (8 atoms, 32 k-points, bands at 4 k-points, spin-polarised): 30 s on 16 vCPUs (AMD EPYC).", "r²SCAN+rVV10 single point with independent-particle optics, 2 runs (8 atoms, 200 k-points, spin-polarised): 49 s (1 k-point for the optics, 27 empty bands) and 7.3 min (48 empty bands) on 4 vCPUs (AMD EPYC).", "Together these used 41 vCPU-minutes."]}}